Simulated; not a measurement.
{"material": "amorphous Ga₀.₉Ge₀.₁O₁.₅₅ on Si", "family": "amorphous insulators on silicon, germanium and other cubic channels", "design": {"channel": "Si", "host": "Ga", "guest": "Ge", "share": 0.1, "nitrogen": 0}, "what": "one cell of amorphous Ga₀.₉Ge₀.₁O₁.₅₅", "formula": "Ga44Ge5O76", "method": "Quenched from the melt with the learned potential PET-MAD, which also gave the vibrations, and relaxed with its cell in r²SCAN (our DFT code). The gap with vibrations is from one snapshot, so its difference from the gap at rest is noisy. A gap is at Γ. It passes over one filled level for every 20 anions, and up to as many empty ones that are spread over fewer than ten atoms. The optical permittivity is from r²SCAN in VASP.", "check_against_measurements": {"summary": "This method failed its check, against internal photoemission from one group on 12 channels and photoemission from seven groups on silicon. Between channels, a change in the insulator's conduction edge over the channel's valence edge was 0.68 eV off (root mean square), where 0.5 was allowed and predicting no change gives 0.70. A change of insulator was 0.69 eV off for electrons, against 0.64, and 0.87 for holes, against 0.92. Without silica, both were about twice as far off as predicting no change. Against internal photoemission, the conduction edges of insulators other than silica lay 0.5 eV too low on silicon, on average, and 0.5 eV too high on germanium. Barriers for holes were 0.7 eV too high on average, and Al₂O₃'s and HfO₂'s on silicon 0.9 to 2.3 eV too high. Nine of the alloy channels weren't compared, SiGe among them. The channel's gap, which the barrier for electrons subtracts, is unchecked, as are the density, the permittivity and the bonds.", "properties": {}}, "caveats": ["By our own rule, a cell is partly crystallised if its cations' strongest Bragg peak is over half a perfect crystal's. Glassy ones have 0.15 to 0.4 of it, and some lie between.", "The hybrid's gaps of these glasses can miss those of real films by about 2 eV either way. Silica's is 9.9 eV against a measured 8.9 (Afanas'ev and Stesmans, 2000)."], "quench_ps": 15.0, "partly_crystallised": false, "density_g_cm3": 4.905, "optical_permittivity_zz": 3.317, "gap_ev": {"r2scan": 2.638, "hse06": 3.8, "dielectric_dependent_pbe0": 5.063, "dielectric_dependent_pbe0_with_vibrations": 4.801}, "cations": {"Ga": {"anions_around": 4.523, "median_bond_angstrom": 1.884}, "Ge": {"anions_around": 4.4, "median_bond_angstrom": 1.781}}, "largest_force_left_ev_angstrom": 0.027, "structure_from_learned_potential": {"lattice_angstrom": [[11.611, 0.0, 0.0], [0.0, 11.611, 0.0], [0.0, 0.0, 11.611]], "sites_fractional": [["O", 0.3757, 0.0036, 0.4344], ["O", 0.7199, 0.0736, 0.304], ["O", 0.4365, 0.8207, 0.6254], ["O", 0.5204, 0.194, 0.3717], ["Ga", 0.4404, 0.8856, 0.1021], ["Ge", 0.1434, 0.9121, 0.027], ["Ga", 0.6505, 0.7101, 0.5237], ["Ga", 0.9534, 0.9118, 0.2319], ["O", 0.3381, 0.1535, 0.1849], ["O", 0.3462, 0.7378, 0.4417], ["Ga", 0.2998, 0.7191, 0.2859], ["Ga", 0.2459, 0.4612, 0.3074], ["Ge", 0.2931, 0.8377, 0.6832], ["O", 0.4995, 0.4104, 0.2166], ["O", 0.2934, 0.1909, 0.5688], ["O", 0.6861, 0.1946, 0.7923], ["O", 0.8507, 0.4994, 0.3142], ["Ga", 0.0926, 0.3383, 0.7465], ["Ga", 0.7599, 0.7759, 0.0728], ["Ga", 0.0911, 0.5198, 0.8989], ["O", 0.4476, 0.7406, 0.0122], ["Ga", 0.355, 0.495, 0.8213], ["Ga", 0.4869, 0.3489, 0.3773], ["Ga", 0.9669, 0.2832, 0.0319], ["O", 0.852, 0.2134, 0.1496], ["Ga", 0.0512, 0.4654, 0.5041], ["Ga", 0.285, 0.7334, 0.954], ["Ga", 0.3913, 0.4735, 0.119], ["O", 0.6324, 0.8496, 0.1413], ["O", 0.8548, 0.6663, 0.1438], ["O", 0.5404, 0.596, 0.5368], ["O", 0.918, 0.2921, 0.7158], ["O", 0.7799, 0.1981, 0.4788], ["Ga", 0.0634, 0.7413, 0.4055], ["O", 0.3294, 0.8393, 0.8312], ["Ge", 0.5455, 0.6393, 0.9544], ["O", 0.8572, 0.918, 0.544], ["O", 0.6908, 0.7861, 0.6583], ["Ga", 0.3747, 0.9985, 0.8622], ["Ge", 0.9827, 0.9763, 0.4881], ["O", 0.2621, 0.3654, 0.796], ["O", 0.6101, 0.1927, 0.1084], ["O", 0.8069, 0.9794, 0.7903], ["Ga", 0.7286, 0.288, 0.0794], ["Ga", 0.4638, 0.1442, 0.0783], ["Ga", 0.6769, 0.0254, 0.1523], ["Ga", 0.5568, 0.806, 0.7419], ["O", 0.541, 0.6651, 0.8077], ["Ga", 0.7568, 0.4826, 0.4743], ["O", 0.9703, 0.4252, 0.1226], ["O", 0.2459, 0.5817, 0.9147], ["O", 0.8345, 0.9338, 0.1323], ["O", 0.8369, 0.8166, 0.9415], ["O", 0.2667, 0.5128, 0.4703], ["O", 0.3753, 0.2465, 0.9859], ["O", 0.0872, 0.4638, 0.3421], ["O", 0.0188, 0.9651, 0.9393], ["O", 0.3199, 0.3293, 0.3629], ["Ga", 0.5362, 0.4525, 0.6439], ["O", 0.6431, 0.4143, 0.3814], ["Ga", 0.3881, 0.2694, 0.8253], ["Ga", 0.0866, 0.1116, 0.9064], ["Ga", 0.8482, 0.5273, 0.0553], ["O", 0.1189, 0.7729, 0.9516], ["O", 0.565, 0.0574, 0.5659], ["O", 0.5894, 0.8233, 0.4231], ["O", 0.6956, 0.4164, 0.6129], ["Ga", 0.8265, 0.2457, 0.8347], ["O", 0.135, 0.3579, 0.5859], ["O", 0.9244, 0.7838, 0.3295], ["O", 0.2511, 0.3994, 0.1403], ["O", 0.4537, 0.3644, 0.5383], ["O", 0.4885, 0.3896, 0.7897], ["O", 0.1489, 0.7061, 0.2835], ["Ga", 0.4167, 0.0917, 0.3094], ["O", 0.2733, 0.9835, 0.652], ["O", 0.0743, 0.5284, 0.7398], ["O", 0.778, 0.6416, 0.4655], ["Ga", 0.4401, 0.8649, 0.4644], ["Ga", 0.8594, 0.9847, 0.9565], ["O", 0.0341, 0.6258, 0.5155], ["O", 0.3878, 0.5514, 0.6802], ["Ga", 0.0613, 0.6666, 0.6658], ["O", 0.0911, 0.9346, 0.1646], ["O", 0.4063, 0.1249, 0.7661], ["O", 0.9679, 0.2718, 0.3354], ["O", 0.9499, 0.0268, 0.3456], ["O", 0.1298, 0.1771, 0.7686], ["Ga", 0.9685, 0.7456, 0.9009], ["Ga", 0.8329, 0.8641, 0.6873], ["O", 0.4565, 0.5146, 0.9796], ["Ga", 0.8581, 0.1611, 0.3122], ["Ga", 0.5784, 0.7754, 0.271], ["Ga", 0.6629, 0.0452, 0.8294], ["Ga", 0.1693, 0.1107, 0.6301], ["O", 0.6828, 0.6414, 0.0087], ["O", 0.4531, 0.0067, 0.9972], ["O", 0.0918, 0.8726, 0.4857], ["Ga", 0.8272, 0.659, 0.3042], ["Ga", 0.6454, 0.1207, 0.4452], ["O", 0.0339, 0.0951, 0.561], ["O", 0.9557, 0.5918, 0.947], ["Ga", 0.3715, 0.6121, 0.5378], ["O", 0.8196, 0.3494, 0.9587], ["O", 0.0552, 0.3671, 0.9059], ["O", 0.2097, 0.7224, 0.6531], ["O", 0.7069, 0.0285, 0.9877], ["O", 0.6584, 0.6419, 0.2699], ["Ga", 0.6374, 0.4867, 0.2419], ["Ga", 0.8209, 0.3001, 0.5932], ["O", 0.34, 0.5742, 0.2349], ["O", 0.8993, 0.419, 0.5175], ["O", 0.9237, 0.1539, 0.9256], ["Ga", 0.416, 0.0928, 0.5964], ["O", 0.5085, 0.013, 0.2014], ["O", 0.1064, 0.1959, 0.0498], ["Ga", 0.2467, 0.249, 0.0928], ["Ga", 0.2901, 0.3506, 0.5253], ["Ge", 0.9625, 0.4052, 0.2734], ["O", 0.9562, 0.7633, 0.7392], ["O", 0.4256, 0.807, 0.2451], ["O", 0.2786, 0.8433, 0.0744], ["O", 0.5412, 0.9474, 0.8025], ["O", 0.2233, 0.0206, 0.9382], ["O", 0.7234, 0.4425, 0.1212]]}, "structure_after_r2scan": {"lattice_angstrom": [[11.431, -0.352, 0.144], [-0.352, 11.591, 0.109], [0.144, 0.109, 11.887]], "sites_fractional": [["O", 0.3557, 0.9688, 0.3844], ["O", 0.7169, 0.0801, 0.3033], ["O", 0.4305, 0.824, 0.6216], ["O", 0.5166, 0.1849, 0.3639], ["Ga", 0.4368, 0.8877, 0.0951], ["Ge", 0.1478, 0.9159, 0.0218], ["Ga", 0.6486, 0.707, 0.5276], ["Ga", 0.9634, 0.9171, 0.2346], ["O", 0.3488, 0.1503, 0.1692], ["O", 0.3545, 0.7389, 0.4401], ["Ga", 0.307, 0.7166, 0.2929], ["Ga", 0.2465, 0.4475, 0.3138], ["Ge", 0.2867, 0.8121, 0.6902], ["O", 0.5, 0.401, 0.2263], ["O", 0.2913, 0.176, 0.5691], ["O", 0.6844, 0.1887, 0.8204], ["O", 0.8534, 0.497, 0.3158], ["Ga", 0.0925, 0.3351, 0.7418], ["Ga", 0.7534, 0.7523, 0.0745], ["Ga", 0.0922, 0.5248, 0.8852], ["O", 0.4524, 0.7507, 0.0046], ["Ga", 0.3495, 0.5348, 0.7861], ["Ga", 0.4828, 0.3363, 0.3791], ["Ga", 0.9765, 0.2896, 0.0283], ["O", 0.8551, 0.2303, 0.1354], ["Ga", 0.0668, 0.471, 0.5086], ["Ga", 0.2839, 0.7368, 0.9544], ["Ga", 0.398, 0.4767, 0.1368], ["O", 0.6784, 0.8466, 0.1713], ["O", 0.8529, 0.6531, 0.1418], ["O", 0.5267, 0.5895, 0.5599], ["O", 0.92, 0.2939, 0.719], ["O", 0.7549, 0.181, 0.5239], ["Ga", 0.066, 0.7438, 0.3997], ["O", 0.3352, 0.8317, 0.8302], ["Ge", 0.5342, 0.6396, 0.9521], ["O", 0.8628, 0.8911, 0.5493], ["O", 0.6763, 0.777, 0.6642], ["Ga", 0.3764, 0.0013, 0.8483], ["Ge", 0.9847, 0.9693, 0.4898], ["O", 0.2636, 0.3875, 0.7702], ["O", 0.6116, 0.1921, 0.0983], ["O", 0.8033, 0.9657, 0.8018], ["Ga", 0.7287, 0.2956, 0.0706], ["Ga", 0.4665, 0.1495, 0.0535], ["Ga", 0.6793, 0.0197, 0.156], ["Ga", 0.5364, 0.8027, 0.7396], ["O", 0.4977, 0.6561, 0.8087], ["Ga", 0.7697, 0.4765, 0.4701], ["O", 0.984, 0.4286, 0.1284], ["O", 0.2494, 0.5863, 0.9076], ["O", 0.8644, 0.0051, 0.15], ["O", 0.8624, 0.8286, 0.985], ["O", 0.2636, 0.5005, 0.4809], ["O", 0.3761, 0.2586, 0.975], ["O", 0.0884, 0.4558, 0.3477], ["O", 0.0264, 0.9736, 0.9399], ["O", 0.3136, 0.3185, 0.3717], ["Ga", 0.5522, 0.4407, 0.6286], ["O", 0.6434, 0.409, 0.388], ["Ga", 0.3825, 0.2954, 0.8202], ["Ga", 0.0974, 0.1189, 0.9091], ["Ga", 0.8666, 0.5182, 0.0584], ["O", 0.119, 0.7789, 0.9485], ["O", 0.5313, 0.0311, 0.5366], ["O", 0.59, 0.8146, 0.4267], ["O", 0.707, 0.4161, 0.6124], ["Ga", 0.8302, 0.2483, 0.8418], ["O", 0.1276, 0.347, 0.5848], ["O", 0.9267, 0.7813, 0.32], ["O", 0.2547, 0.3928, 0.1531], ["O", 0.4525, 0.3527, 0.5401], ["O", 0.479, 0.4291, 0.77], ["O", 0.1534, 0.7, 0.2844], ["Ga", 0.4171, 0.0791, 0.291], ["O", 0.2918, 0.9829, 0.6802], ["O", 0.0683, 0.5336, 0.7321], ["O", 0.7707, 0.6372, 0.4619], ["Ga", 0.4483, 0.8853, 0.4706], ["Ga", 0.8694, 0.9952, 0.978], ["O", 0.04, 0.6303, 0.5166], ["O", 0.3049, 0.6419, 0.6768], ["Ga", 0.0393, 0.673, 0.667], ["O", 0.0999, 0.9376, 0.1588], ["O", 0.4205, 0.151, 0.769], ["O", 0.9482, 0.2628, 0.3312], ["O", 0.9534, 0.0238, 0.3521], ["O", 0.1387, 0.1791, 0.7699], ["Ga", 0.965, 0.7492, 0.9036], ["Ga", 0.8236, 0.8591, 0.6953], ["O", 0.4646, 0.5106, 0.0013], ["Ga", 0.8709, 0.1374, 0.2677], ["Ga", 0.5819, 0.7709, 0.2782], ["Ga", 0.6663, 0.0335, 0.8466], ["Ga", 0.1718, 0.0889, 0.6455], ["O", 0.681, 0.6561, 0.9746], ["O", 0.4584, 0.01, 0.9824], ["O", 0.0994, 0.8821, 0.4604], ["Ga", 0.8239, 0.6562, 0.2997], ["Ga", 0.6414, 0.1214, 0.4388], ["O", 0.0331, 0.0749, 0.5815], ["O", 0.9619, 0.5918, 0.9457], ["Ga", 0.3658, 0.6147, 0.5334], ["O", 0.83, 0.3607, 0.956], ["O", 0.0644, 0.3687, 0.9007], ["O", 0.1387, 0.8009, 0.6785], ["O", 0.7077, 0.0094, 0.9978], ["O", 0.6559, 0.6347, 0.2671], ["Ga", 0.6436, 0.4766, 0.2468], ["Ga", 0.8255, 0.2965, 0.5972], ["O", 0.3468, 0.5671, 0.2546], ["O", 0.9085, 0.4138, 0.5138], ["O", 0.9275, 0.1581, 0.9269], ["Ga", 0.4169, 0.0972, 0.6194], ["O", 0.5141, 0.0005, 0.1879], ["O", 0.1114, 0.2006, 0.0476], ["Ga", 0.2555, 0.2499, 0.0927], ["Ga", 0.2835, 0.3335, 0.5291], ["Ge", 0.9624, 0.4004, 0.2764], ["O", 0.9221, 0.7452, 0.7524], ["O", 0.4377, 0.7861, 0.2237], ["O", 0.2786, 0.8451, 0.0704], ["O", 0.5386, 0.9504, 0.7899], ["O", 0.2343, 0.0278, 0.935], ["O", 0.7246, 0.4454, 0.1195]]}, "run_times": ["r²SCAN and HSE06 on the channel's crystal in our DFT code (8 atoms): 26 s on 16 vCPUs (Intel Xeon).", "melt, quench and vibrations of the glass with PET-MAD, 6 runs (125 atoms): 2,273 to 2,785 s each on 4 vCPUs (AMD EPYC).", "r²SCAN relaxation of the glass in our DFT code, 6 runs (125 atoms): 166 to 715 s each on 16 vCPUs (AMD EPYC, Intel Xeon).", "levels of the glass in our DFT code, once with HSE06 and twice with dielectric-dependent PBE0, 6 runs (125 atoms): 466 to 1,133 s each on 16 vCPUs (AMD EPYC, Intel Xeon).", "melt and quench of the insulator on the channel with PET-MAD, 10 runs (239 atoms): 616 to 1,531 s each on 16 vCPUs (AMD EPYC, Intel Xeon).", "r²SCAN relaxation of the stack in our DFT code, 10 runs (239 atoms): 139 to 289 s each on 16 vCPUs (AMD EPYC, Intel Xeon)."]}